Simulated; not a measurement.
{"subject": "Diffusion of one Mg adatom on Hf(0001)", "series": ["Adatoms on Hf(0001), in which the adatom changes", "Mg adatoms on metals' close-packed faces, in which the substrate's metal changes"], "substrate": "The cell has Hf₆₄ and one adatom, in 12.64 × 12.64 Å at 60°, and is 22.8 Å high. It was cut from the hcp crystal (a = 3.160 Å in PBEsol, and r²SCAN+rVV10's c/a of 1.577), with close-packed rows along x, and its lowest 32 atoms are held. The clean slab was relaxed in each semilocal method, also from one random shake, which found nothing lower by over 0.02 eV. No other reconstruction was tried, whatever the real face does.", "method": {"PBEsol": "Plane-wave PAW in the DFT code, with a cutoff of 420 eV (the middle of a smooth one), 3 × 3 k-points centred on Γ, Gaussian smearing of 0.15 eV extrapolated to zero, and a dipole correction. Sites and saddles were run without spin, unless a test of each found a lower magnetic state. Each site and saddle is converged to 0.03 eV/Å on DFT's own forces, and each saddle's DFT curvature along its path is negative or nearly zero, unless a doubt says otherwise. Forces had an SCF tolerance of 1e-6 eV an atom, which is looser than the default. Each energy had the default, and the program's search for lower electronic states. In a magnetic slab that search keeps the order of the slab's moments.", "r²SCAN+rVV10": "Converged in the same way at its own lattice constant (+0.8%), with a cutoff of 450 eV. Its points began at PBEsol's, and it had no search of its own for other sites or paths.", "RPBE": "Converged in the same way at its own lattice constant (+2.3%), with a cutoff of 420 eV. Its points began at PBEsol's, and it had no search of its own for other sites or paths.", "search": "The learned potential PET-MAD-S v1.6.0 and then PET-OMAD-S v1.0.0, corrected to this case's 13 PBEsol points, proposed the structures. From 6 unlike places it found 2 sites and traced 2 paths between sites, and 5 exchanges with one surface atom, of which DFT followed the lowest if it came within about 0.6 eV of the hops. Every energy here is DFT's, but which sites a saddle joins, and the stability of each point in other directions, rest on that corrected potential. An exchange that DFT didn't follow can still end far below the adatom's lowest site.", "left_out": "The energies have no zero-point or thermal part, and no spin–orbit coupling. The cell is neutral, and the surface has no defects but those named."}, "known_errors": ["Against 87 measured barriers on flat faces, mostly of metals, r²SCAN+rVV10's median error is 26% (0.08 eV), more often too high than too low, which misses our mark of 20%. Between cases that share an adatom or a substrate and differ by over 0.1 eV, it has the right order in 169 of 186 pairs, with a mean error of 47% of the mean difference. The measurements have errors too, and those of different laboratories sometimes differ severalfold. On the 67 that all three have, the median errors are 25% in r²SCAN+rVV10, 26% in PBEsol and 19% in RPBE.", "Against 26 measured adsorption energies of metal atoms, nearly all on metals, r²SCAN+rVV10's median error is 26% (0.53 eV; always guessing the measured median gives 15%), and it binds too strongly in 21. That misses our mark of 10%.", "A harder search from other starts, begun on another potential, was made for 24 random cases of this sort. It changed none of 31 barriers by over 0.03 eV, and 2 more had a value in only one of the searches. Rearranged structures are only met by chance, and it met one over 0.1 eV below the usual search's lowest in 1 of those cases. In one its lowest site was 1.6 eV (20%) higher.", "In 15 random cases on flat metals, two more layers with a finer k-mesh and more vacuum changed barriers by a mean of 0.01 eV (2% of their mean size) and at most 0.03 eV, and adsorption energies by a mean of 0.04 eV (1% or less of their mean size) and at most 0.14 eV. In 1 case the larger cell gave no barrier. In one more the two cells' lowest sites were unlike structures, 2.8 eV apart.", "In 11 random cases on flat metals, a wider cell changed barriers by a mean of 0.01 eV (3% of their mean size) and at most 0.07 eV, and adsorption energies by a mean of 0.04 eV (1% of their mean size) and at most 0.11 eV. In one more the two cells' lowest sites were unlike structures, 1.1 eV apart."], "meanings": "An adsorption energy is from the clean slab and the free atom, and is negative where the atom binds. A barrier for hopping is the highest saddle on the lowest route that was found from the adatom's lowest site to a copy of it, less that site's energy. A structure counts as rearranged, and not as a site, if an atom of the slab has left its place, or if the adatom lies over 2 Å below where it would touch the slab from above (by covalent radii).", "doubts": ["Some of these results are doubtful; see the notes after them."], "energies_eV": {"barrier for hopping, in the easiest direction": {"PBEsol": 0.091, "r²SCAN+rVV10": 0.15, "RPBE": 0.094}, "adsorption energy": {"PBEsol": -2.061, "r²SCAN+rVV10": -2.235, "RPBE": -1.603}}, "agreement_between_methods": ["The barrier for hopping spans 0.059 eV among these 3 methods, or 53% of their mean size.", "The adsorption energy spans 0.632 eV among these 3 methods, or 32% of their mean size.", "They agree on the sign of each energy that more than one of them gives."], "rates_per_second": {"about": "At 25, 100, 250 and 400 °C, for crossing one copy of that saddle from the site that its barrier counts from, by transition-state theory with no tunnelling or recrossing. Every method takes PBEsol's prefactors, which treat the adatom alone, on a held slab, as a quantum harmonic oscillator. The prefactors haven't been checked against measurements, and an error of 0.1 eV in a barrier changes a rate 49-fold at 25 °C and 5.6-fold at 400 °C.", "hopping, in the easiest direction": {"prefactor": "2.8e12, 2.8e12, 2.8e12, 2.8e12 (from vibrations of 2.6, 2.7 and 6.5 THz at the site, and 2.5 and 6.5 THz across the saddle)", "note": "The barrier is under 3 kT from 100 °C in PBEsol and RPBE, and from 400 °C in r²SCAN+rVV10. The motion is then no longer by separate hops, and the rate is only a scale.", "PBEsol": "8.2e10, 1.7e11, 3.8e11, 5.9e11", "r²SCAN+rVV10": "8.3e9, 2.7e10, 1.0e11, 2.1e11", "RPBE": "7.3e10, 1.5e11, 3.5e11, 5.6e11", "fastest_over_slowest": "9.9, 6.3, 3.7, 2.8"}}, "routes_in_PBEsol": {"barrier for hopping, in the easiest direction": "Routes of this height span the whole plane. On the corrected potential one of them has 2 moves, of 1.8 and 1.8 Å, and advances by (-1.6, 2.7) Å."}, "sites_and_saddles_in_PBEsol": {"lowest site": {"place": "an hcp hollow (above an atom of the second layer)", "nearest_neighbours_A": "1 Hf at 3.00, 2 Hf at 3.03", "height_over_the_clean_slab's_outermost_atom_A": 2.37, "most_displaced_atom_of_the_slab": "Hf, by 0.06 Å", "adatom's_Hirshfeld_moment_muB": 0.0, "change_in_the_work_function_eV": -0.4, "atoms_around_the_adatom_A": "Mg 0.00 0.00 0.00; Hf -1.54 -0.88 -2.42; Hf 1.62 -0.88 -2.40; Hf 0.04 1.85 -2.40; Hf 0.04 -3.61 -2.31; Hf -3.11 1.85 -2.31"}, "saddle of the hop": {"energy_over_the_lowest_site_eV": 0.091, "place": "0.4 Å from an fcc hollow (above no atom of the second layer)", "nearest_neighbours_A": "1 Hf at 2.97, 1 Hf at 2.99, 1 Hf at 3.23", "height_over_the_clean_slab's_outermost_atom_A": 2.41, "most_displaced_atom_of_the_slab": "Hf, by 0.07 Å", "adatom's_Hirshfeld_moment_muB": 0.0, "change_in_the_work_function_eV": -0.4, "adatom's_rough_share_of_the_motion_along_the_path": 0.95, "atoms_around_the_adatom_A": "Mg 0.00 0.00 0.00; Hf -0.31 -1.61 -2.48; Hf 1.27 1.13 -2.47; Hf -1.87 1.12 -2.39; Hf 2.81 -1.58 -2.35; Hf -3.46 -1.59 -2.37"}}, "clean_surface": {"work_function_eV": {"PBEsol": 4.44, "r²SCAN+rVV10": 4.34, "RPBE": 4.19}, "top_layer's_d_band_centre_from_the_Fermi_level_eV": {"PBEsol": {"Hf": 1.63}}, "largest_Hirshfeld_moment_of_an_atom_muB": {"PBEsol": 0.0, "r²SCAN+rVV10": 0.88, "RPBE": 0.59}}, "free_atom": {"moment_muB": {"PBEsol": 0.0, "r²SCAN+rVV10": 0.0, "RPBE": 0.0}}, "notes_on_the_results": {"doubts": ["The clean slab is magnetic in r²SCAN+rVV10 (up to 0.88 μB on an atom) and RPBE (up to 0.59 μB on an atom), but not in PBEsol. That magnetism may be an error of the functional, which its values then carry."]}, "run_times": ["r²SCAN+rVV10 relaxation of a bulk metal in the DFT code (2 atoms): 16 s on 8 vCPUs (AMD EPYC).", "r²SCAN+rVV10 relaxation of a clean slab (64 atoms): 4,021 s on 16 vCPUs (AMD EPYC).", "PBEsol relaxation of a bulk metal in the DFT code (2 atoms): 10 s on 8 vCPUs (AMD EPYC).", "PBEsol relaxation of a clean slab, 2 runs (64 atoms): 178 to 655 s each on 16 vCPUs (AMD EPYC).", "search for sites and paths on the learned potential PET-MAD-S v1.6.0 (65 atoms): 129 s on 8 vCPUs (Intel Xeon).", "PBEsol single points that steer the search in the DFT code, 3 runs (65 atoms): 13 to 20 s each on one H100.", "search for sites and paths on the learned potential PET-OMAD-S v1.0.0, corrected to the DFT points so far, 3 runs (65 atoms): 86 to 229 s each on 8 vCPUs (AMD EPYC, Intel Xeon).", "PBEsol points that settle a minimum, and its search for lower states, in the DFT code, 2 runs (65 atoms): 43 s each on one H100.", "PBEsol points that settle a saddle, and its search for lower states, in the DFT code (65 atoms): 59 s on one H100.", "PBEsol single point of a clean slab, with the search for lower states, in the DFT code (64 atoms): 679 s on 16 vCPUs (AMD EPYC).", "PBEsol states of a free atom in the DFT code (1 atoms): 6 s on 8 vCPUs (AMD EPYC).", "PBEsol single points for the adatom's vibrations in the DFT code, 2 runs (65 atoms): 24 to 27 s each on one H100.", "r²SCAN+rVV10 single point of a clean slab, with the search for lower states, in the DFT code (64 atoms): 1,339 s on 16 vCPUs (AMD EPYC).", "r²SCAN+rVV10 states of a free atom in the DFT code (1 atoms): 36 s on 8 vCPUs (AMD EPYC).", "r²SCAN+rVV10 points that settle a minimum, and its search for lower states, in the DFT code, 2 runs (65 atoms): 71 to 72 s each on one H100.", "r²SCAN+rVV10 points that settle a saddle, and its search for lower states, in the DFT code (65 atoms): 103 s on one H100.", "RPBE relaxation of a bulk metal in the DFT code (2 atoms): 22 s on 8 vCPUs (AMD EPYC).", "RPBE relaxation of a clean slab, 2 runs (64 atoms): 407 to 859 s each on 16 vCPUs (AMD EPYC).", "RPBE single point of a clean slab, with the search for lower states, in the DFT code (64 atoms): 857 s on 16 vCPUs (AMD EPYC).", "RPBE states of a free atom in the DFT code (1 atoms): 7 s on 8 vCPUs (AMD EPYC).", "RPBE points that settle a minimum, and its search for lower states, in the DFT code, 2 runs (65 atoms): 52 s each on one H100.", "RPBE points that settle a saddle, and its search for lower states, in the DFT code (65 atoms): 83 s on one H100."]}